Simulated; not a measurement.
{"formula": "GaP", "crystal": "GaP", "space_group": "F-43m", "property": "how much a point defect lowers the lattice thermal conductivity", "of": {"defect": "In on Ga's site", "site": "4a (0, 0, 0)", "charge": 0, "unpaired_electrons": 0, "guest's_distance_from_that_site_in_r²SCAN_Å": 0.0, "masses_amu": {"In": 114.8, "Ga": 69.7}, "1e20_per_cm3_as_percent_of_the_atoms": 0.2}, "series": ["Defects on Ga's site in GaP, at a charge of 0, as scatterers of heat", "In on Ga's site in GaP, at each charge, as a scatterer of heat", "In on Ga's site in different crystals, at a charge of 0, as a scatterer of heat"], "method": {"programs": "VASP 6.6.1 for the forces, phono3py 4.13 for three-phonon scattering and the Boltzmann equation, FourPhonon 1.3 for four-phonon scattering, and our own scripts for the sum over the three lowest branches, isotope scattering (by Tamura's formula), relaxations, force constants and T-matrix", "steps": ["The defect's spin and starting structure were taken from a separate search of ours in VASP, among several structures. By that search's energies in r²SCAN, set against HSE06's band edges, this is its stable charge for Fermi levels from 0 to 2.26 eV above the valence-band top, in a gap of 2.26 eV.", "It was relaxed in r²SCAN in supercells of 64 and 216 sites, and from r²SCAN's structure in HSE06 and in PBEsol in 64, each at that method's own lattice constants. Since one k-point can distort a defect in the small supercell, r²SCAN relaxed it there with 4 symmetric ones, and the force that one alone then leaves was taken out of the other two methods' relaxations. Its distances and stretching constants are given for the large supercell in r²SCAN, and for the small one in the other two.", "In each of those, force constants were calculated for the guest and its first neighbours, and for any far-moved or spin-bearing atoms and their neighbours, by moves of ±0.02 Å, with symmetry used for equivalent atoms. In r²SCAN's small supercell that was done for the nearest 17 atoms, out to about the second neighbours, and every method takes the outer ones' part from there. HSE06 and PBEsol take the change from the small supercell to the large one from r²SCAN. Further out, to about 11 Å, the change in the force constants comes from the defect's strain and the pure crystal's third-order constants.", "Each phonon's rate of scattering is the T-matrix's, which holds to all orders for one defect in an endless crystal (after Mingo and others, 2010). It's averaged over the defect's orientations, multiplied by the concentration, and added to the phonon's other rates. A rate that is given for a frequency is a weighted mean over the phonons within about 12% of it, each scaled to it as the fourth power (or within about 20% and as the square, for the pure crystal's). So near a sharp resonance it can be far from the rate at that very frequency. Mass and bonds interfere, so their separate parts don't add up to the whole. A resonance here is a frequency at which one scattering channel's phase shift rises through an odd multiple of π/2, where that channel scatters as strongly as it can. It may be sharp or very broad, and is counted only if the shift goes on by at least 0.1π before it falls back. The shifts are found with the crystal's spectrum smoothed over about 0.2% of its highest frequency, so a resonance that needs a sharper feature of that spectrum, such as a flat band's edge, isn't counted. In 200 tests on coarser grids of frequencies and wavevectors, 96% gave the same result within 3%. In the others the lowest resonance moved by up to 60%, or was found on only one grid.", "The pure crystal was relaxed in each method, at 0 K and with no thermal expansion. HSE06's was relaxed in r²SCAN with the hybrid's change in the forces and stress added, as found in a supercell of 64 atoms.", "Its harmonic force constants come from moving each atom by ±0.02 Å, in r²SCAN in a supercell of 216 atoms. HSE06's and PBEsol's are those, plus the method's own difference from r²SCAN in 64 atoms. Each supercell has one k-point, away from Γ, and a cutoff of 420 eV. The host's Ga has its d shell in the PAW core. The dipoles' long-range part has VASP's Born charges in PBEsol, and the electronic permittivity in r²SCAN from our DFT code. It's multiplied by 1.02 in HSE06 and 0.89 in PBEsol, as fitted to their distant force constants.", "Its third- and fourth-order constants were fitted to the forces in small, randomly shaken supercells, in r²SCAN and in PBEsol. HSE06 has no fit of its own. It takes r²SCAN's, with the third order multiplied by 1.01, the ratio of the two methods' cubic forces in one shaken supercell.", "The conductivity is the lattice's alone, with three-phonon, four-phonon and natural isotope scattering, and is a mean over directions unless one is named. Relaxation times were summed over a mesh of 29,791 wavevectors, except in the three lowest branches, which our own script summed over 6,000 distinct ones that crowd towards Γ. There the three- and four-phonon rates are interpolated, with the three-phonon ones near Γ calculated on meshes two and four times as fine. For longer waves than were calculated, both are taken to fall as the square of the frequency. What the full solution of the Boltzmann equation adds to the relaxation times' result was taken from a mesh of 9,261 wavevectors, and the tunnelling between branches was added."], "known_error": "This method missed our pass mark against measurements at 300 K. For 11 impurities that give few free carriers, r²SCAN's added thermal resistivity is typically off by a factor of 1.6, either way, where the mark was 1.5. The worst three are off by 2.5 to 3, and the conductivity itself typically by 22%. Of 21 pairs of their samples that differ clearly, 15 are in the right order. A twelfth impurity gave no result. The change in the force constants is cut off beyond the nearest atoms, in every method alike. Against r²SCAN's own forces for a frozen sound wave, on ten dopants, that put the bonds' part of the scattering off by about 10% in the middle of the acoustic band, and by a typical factor of 1.5 (2.7 at worst) at the lowest frequencies tested, either way. Against published calculations of 12 defects, r²SCAN's added resistivity is within 40% for nine. For three shallow dopants it's about two to four times smaller than theirs, which we haven't explained."}, "results": {"r²SCAN": {"mean_conductivity_at_300_K_W_per_m_K": {"pure": 103, "1e17 per cm³": 102, "1e18 per cm³": 99.9, "1e19 per cm³": 84.2, "1e20 per cm³": 51.1, "1e21 per cm³": 25.2}, "defects_per_cm3_that_lower_it_by": {"a tenth": 4.4e+18, "half": 9.8e+19}, "with_1e20_defects_per_cm3": {"fall_at_300_K_percent": 50, "added_thermal_resistivity_at_300_K_m_K_per_kW": 9.9, "conductivity_at_300_K_with_part_of_the_scattering_W_per_m_K": {"the change of mass alone": 61.7, "the change of the bonds alone": 84.5}, "other_conductivities_W_per_m_K": {"at 200 K": {"pure": 173, "with_defects": 75.9}, "at 400 K": {"pure": 71.1, "with_defects": 39.1}, "at 600 K": {"pure": 42.1, "with_defects": 26.9}, "with boundaries that limit free paths to 20 nm, at 300 K": {"pure": 8.03, "with_defects": 6.76}, "with boundaries that limit free paths to 100 nm, at 300 K": {"pure": 22.3, "with_defects": 15.1}, "with boundaries that limit free paths to 1000 nm, at 300 K": {"pure": 58.9, "with_defects": 30.3}}, "below_which_half_of_the_heat_is_carried_by_relaxation_times_at_300_K": {"frequency_THz": {"pure": 2.1}, "free_path_nm": {"pure": 770}}, "mean_scattering_rates_of_phonons_at_300_K_per_ns": {"0.5 THz": {"by_the_defects": 0.0052, "by_their_mass_alone": 0.0039, "by_their_bonds_alone": 0.001, "in_the_pure_crystal": 0.77}, "1 THz": {"by_the_defects": 0.12, "by_their_mass_alone": 0.078, "by_their_bonds_alone": 0.018, "in_the_pure_crystal": 5.0}, "1.5 THz": {"by_the_defects": 1.2, "by_their_mass_alone": 0.59, "by_their_bonds_alone": 0.13, "in_the_pure_crystal": 3.6}, "2 THz": {"by_the_defects": 16, "by_their_mass_alone": 4.2, "by_their_bonds_alone": 0.96, "in_the_pure_crystal": 3.9}, "3 THz": {"by_the_defects": 45, "by_their_mass_alone": 30, "by_their_bonds_alone": 20, "in_the_pure_crystal": 28}, "4 THz": {"by_the_defects": 25, "by_their_mass_alone": 15, "by_their_bonds_alone": 7.9, "in_the_pure_crystal": 160}}}, "lowest_resonance": "none up to 4.2 THz, below which over 90% of the pure crystal's heat is carried", "the_guest's_neighbours": [{"to": "4 P", "distance_Å": 2.5, "stretching_constant_eV_per_Å2": 6.9}], "Ga's_neighbours_in_the_pure_crystal": [{"to": "4 P", "distance_Å": 2.37, "stretching_constant_eV_per_Å2": 6.4}], "principal_stiffnesses_against_moving_that_atom_alone_eV_per_Å2": {"In": [10.7, 10.7, 10.7], "Ga in the pure crystal": [10.9, 10.9, 10.9]}}, "HSE06": {"mean_conductivity_at_300_K_W_per_m_K": {"pure": 113, "1e17 per cm³": 113, "1e18 per cm³": 110, "1e19 per cm³": 91.6, "1e20 per cm³": 54.8, "1e21 per cm³": 26.6}, "defects_per_cm3_that_lower_it_by": {"a tenth": 4.1e+18, "half": 9e+19}, "with_1e20_defects_per_cm3": {"fall_at_300_K_percent": 52, "added_thermal_resistivity_at_300_K_m_K_per_kW": 9.4, "conductivity_at_300_K_with_part_of_the_scattering_W_per_m_K": {"the change of mass alone": 66.3, "the change of the bonds alone": 92.3}, "other_conductivities_W_per_m_K": {"at 200 K": {"pure": 189, "with_defects": 81.3}, "at 400 K": {"pure": 78.3, "with_defects": 42.2}, "at 600 K": {"pure": 46.7, "with_defects": 29.1}, "with boundaries that limit free paths to 20 nm, at 300 K": {"pure": 8.41, "with_defects": 7.05}, "with boundaries that limit free paths to 100 nm, at 300 K": {"pure": 23.6, "with_defects": 15.9}, "with boundaries that limit free paths to 1000 nm, at 300 K": {"pure": 63.2, "with_defects": 32.1}}, "below_which_half_of_the_heat_is_carried_by_relaxation_times_at_300_K": {"frequency_THz": {"pure": 2.1}, "free_path_nm": {"pure": 840}}, "mean_scattering_rates_of_phonons_at_300_K_per_ns": {"0.5 THz": {"by_the_defects": 0.0051, "by_their_mass_alone": 0.0038, "by_their_bonds_alone": 0.001, "in_the_pure_crystal": 0.75}, "1 THz": {"by_the_defects": 0.11, "by_their_mass_alone": 0.075, "by_their_bonds_alone": 0.018, "in_the_pure_crystal": 4.4}, "1.5 THz": {"by_the_defects": 1.1, "by_their_mass_alone": 0.57, "by_their_bonds_alone": 0.13, "in_the_pure_crystal": 3.4}, "2 THz": {"by_the_defects": 14, "by_their_mass_alone": 3.9, "by_their_bonds_alone": 0.86, "in_the_pure_crystal": 3.5}, "3 THz": {"by_the_defects": 46, "by_their_mass_alone": 30, "by_their_bonds_alone": 20, "in_the_pure_crystal": 24}, "4 THz": {"by_the_defects": 25, "by_their_mass_alone": 15, "by_their_bonds_alone": 8.0, "in_the_pure_crystal": 120}}}, "lowest_resonance": "none up to 4.2 THz, below which over 90% of the pure crystal's heat is carried", "the_guest's_neighbours": [{"to": "4 P", "distance_Å": 2.5, "stretching_constant_eV_per_Å2": 7.2}], "Ga's_neighbours_in_the_pure_crystal": [{"to": "4 P", "distance_Å": 2.37, "stretching_constant_eV_per_Å2": 6.7}], "principal_stiffnesses_against_moving_that_atom_alone_eV_per_Å2": {"In": [10.9, 10.9, 10.9], "Ga in the pure crystal": [11.3, 11.3, 11.3]}}, "PBEsol": {"mean_conductivity_at_300_K_W_per_m_K": {"pure": 98.3, "1e17 per cm³": 98.0, "1e18 per cm³": 95.4, "1e19 per cm³": 80.3, "1e20 per cm³": 50.1, "1e21 per cm³": 25.0}, "defects_per_cm3_that_lower_it_by": {"a tenth": 4.2e+18, "half": 1.1e+20}, "with_1e20_defects_per_cm3": {"fall_at_300_K_percent": 49, "added_thermal_resistivity_at_300_K_m_K_per_kW": 9.8, "conductivity_at_300_K_with_part_of_the_scattering_W_per_m_K": {"the change of mass alone": 59.5, "the change of the bonds alone": 81.7}, "other_conductivities_W_per_m_K": {"at 200 K": {"pure": 168, "with_defects": 75.0}, "at 400 K": {"pure": 66.4, "with_defects": 38.1}, "at 600 K": {"pure": 38.3, "with_defects": 25.7}, "with boundaries that limit free paths to 20 nm, at 300 K": {"pure": 8.13, "with_defects": 6.88}, "with boundaries that limit free paths to 100 nm, at 300 K": {"pure": 22.0, "with_defects": 15.1}, "with boundaries that limit free paths to 1000 nm, at 300 K": {"pure": 56.3, "with_defects": 29.7}}, "below_which_half_of_the_heat_is_carried_by_relaxation_times_at_300_K": {"frequency_THz": {"pure": 2.0}, "free_path_nm": {"pure": 760}}, "mean_scattering_rates_of_phonons_at_300_K_per_ns": {"0.5 THz": {"by_the_defects": 0.0063, "by_their_mass_alone": 0.0048, "by_their_bonds_alone": 0.0011, "in_the_pure_crystal": 0.88}, "1 THz": {"by_the_defects": 0.15, "by_their_mass_alone": 0.099, "by_their_bonds_alone": 0.021, "in_the_pure_crystal": 3.4}, "1.5 THz": {"by_the_defects": 1.8, "by_their_mass_alone": 0.84, "by_their_bonds_alone": 0.17, "in_the_pure_crystal": 3.5}, "2 THz": {"by_the_defects": 40, "by_their_mass_alone": 7.9, "by_their_bonds_alone": 1.7, "in_the_pure_crystal": 5.6}, "3 THz": {"by_the_defects": 29, "by_their_mass_alone": 20, "by_their_bonds_alone": 17, "in_the_pure_crystal": 32}, "4 THz": {"by_the_defects": 25, "by_their_mass_alone": 14, "by_their_bonds_alone": 9.1, "in_the_pure_crystal": 110}}}, "lowest_resonance": "none up to 4 THz, below which over 90% of the pure crystal's heat is carried", "the_guest's_neighbours": [{"to": "4 P", "distance_Å": 2.5, "stretching_constant_eV_per_Å2": 6.8}], "Ga's_neighbours_in_the_pure_crystal": [{"to": "4 P", "distance_Å": 2.37, "stretching_constant_eV_per_Å2": 6.5}], "principal_stiffnesses_against_moving_that_atom_alone_eV_per_Å2": {"In": [10.2, 10.2, 10.2], "Ga in the pure crystal": [10.6, 10.6, 10.6]}}}, "agreement": "At 300 K, 1e20 of these defects per cm³ lower the mean conductivity by 50% in r²SCAN, 52% in HSE06 and 49% in PBEsol. So the methods agree closely on the added resistivity, whose largest value is 1.05 times the smallest. Beside that of the Ga that it replaces, the guest's mean stiffness is 3% lower in r²SCAN, 4% lower in HSE06 and 4% lower in PBEsol. In every method the change of mass alone scatters more than that of the bonds. None of them has a resonance in the range that was searched.", "structure": {"host": {"cell_in_Å": {"r²SCAN": {"a": 5.467}, "HSE06": {"a": 5.463}, "PBEsol": {"a": 5.474}}, "sites_in_r²SCAN": [["Ga", "4a", 0.0, 0.0, 0.0], ["P", "4c", 0.25, 0.25, 0.25]], "starting_structure": "a measured one from the Crystallography Open Database"}, "the_guest's_place_in_r²SCAN_as_fractions_of_the_cell": [0.0, 0.0, 0.0], "nearby_atoms_in_r²SCAN_in_Å_from_the_guest_with_x_along_a_and_y_in_the_plane_of_a_and_b": [["In", 0.0, 0.0, 0.0], ["P", 1.45, 1.45, 1.44], ["P", -1.45, -1.45, 1.45], ["P", -1.44, 1.45, -1.45], ["P", 1.45, -1.44, -1.45], ["Ga", -2.76, -2.76, 0.0], ["Ga", -2.76, 0.0, -2.76], ["Ga", 2.76, 0.0, 2.76], ["Ga", 0.0, -2.76, 2.76], ["Ga", 2.76, -2.76, 0.0], ["Ga", 0.0, -2.76, -2.76], ["Ga", -2.76, 2.76, 0.0], ["Ga", -2.76, 0.0, 2.76], ["Ga", 0.0, 2.76, 2.76], ["Ga", 2.76, 2.76, 0.0], ["Ga", 0.0, 2.76, -2.76], ["Ga", 2.76, 0.0, -2.76]]}, "notes": {"on all the methods": ["These values are for this defect alone, spread at random, with no clusters or precipitates. The higher concentrations may be far more than the crystal can dissolve.", "Spin–orbit coupling is left out.", "In r²SCAN, the added resistivity at 1e20 per cm³ changes by under 0.1% without the finest mesh of wavevectors, by relaxation times, and by 0.59% if the second neighbours' own force constants come from the strain alone.", "The pure crystal's own force constants and scattering rates were calculated once beforehand, in 113 core-hours, which the runs below leave out."]}, "run_times": ["r²SCAN relaxation in VASP, 2 runs (64 to 216 atoms): 232 to 631 s each on 32 vCPUs (AMD EPYC).", "r²SCAN relaxation in VASP (64 atoms): 79 s on 16 vCPUs (AMD EPYC).", "r²SCAN force constants in VASP (64 atoms): 699 s on 16 vCPUs (Intel Xeon).", "the change in the force constants, and the supercell's stability, 4 runs: 2 to 3 s each on 4 vCPUs (AMD EPYC, Intel Xeon).", "r²SCAN force constants in VASP, 2 runs (216 atoms): 1,122 to 1,344 s each on 32 vCPUs (AMD EPYC).", "the T-matrix, and the Boltzmann equation in phono3py, 3 runs: 262 to 308 s each on 16 vCPUs (AMD EPYC, Intel Xeon).", "the scattering's phase shifts, for any resonances, 3 runs: 91 to 100 s each on 16 vCPUs (AMD EPYC).", "HSE06 relaxation in VASP (64 atoms): 414 s on 16 vCPUs (AMD EPYC).", "HSE06 force constants in VASP (64 atoms): 1,282 s on 16 vCPUs (AMD EPYC).", "PBEsol relaxation in VASP (64 atoms): 65 s on 16 vCPUs (Intel Xeon).", "PBEsol force constants in VASP (64 atoms): 213 s on 16 vCPUs (AMD EPYC)."]}